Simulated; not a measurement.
{"formula": "CrV3Sb2(PO4)6", "space_group": "P1", "property": "relaxed structure and formation energy", "method": {"name": "r²SCAN+U (U = 1 eV on Cr and 1 eV on V)", "program": "dft", "known_error": "On oxides and halides with a U in our tests, it missed measured formation enthalpies by 0.03 eV per atom and volumes by 1% on average. Its competing phases and elements may have used any of our builds. Put on one zero, their energies agreed within 0.13 meV per atom in nine of ten, but about one magnetic run in fifty ended in another state."}, "notes": ["The values with spin–orbit coupling rest on a further run, with no atom moved and the spins started along c. All the others leave it out.", "The hull is built from a list of measured and predicted phases of these elements, in the same method. Most of those were relaxed by a learned potential and then loosely by DFT, which in a few left the potential's cell as it was.", "The energies of the metals with a U, and of O₂, F₂ and Cl₂, each have a shift that is fitted to measured formation enthalpies.", "A label such as V1 counts that element's sites, in the structure's order.", "The formation energy is relative to Cr's fitted energy, V's fitted energy, rhombohedral Sb, black P (measured enthalpies usually start from red P or else from white P, which lies higher) and O₂'s fitted energy.", "In our tests on oxides, the gap in r²SCAN with a U missed measured ones by 0.5 eV on average, and was about as often too wide as too narrow.", "r²SCAN+U can choose the wrong magnetic order, or give one to a crystal that really has none.", "With a U, an order of the d orbitals can distort a crystal far more than it really does."], "caution": "Some of these results are doubtful; see the notes after them.", "values": {"formation_energy_eV_per_atom": -2.352, "energy_above_hull_meV_per_atom": 54, "band_gap_eV": 1.43, "gap_is_direct": false, "least_direct_gap_eV": 1.46, "density_g_per_cm3": 3.61, "volume_Å3_per_atom": 12.99, "magnetic_order": "ferrimagnetic", "kind_of_order_is_decided_in_this_method": false, "net_moment_μB_per_formula_unit": 1.0, "formation_energy_with_spin_orbit_eV_per_atom": -2.349, "band_gap_with_spin_orbit_eV": 1.42, "dimensions_of_bonding": 3, "is_polar": true, "nearest_neighbours_Å": {"P–O": 1.5, "Cr–O": 1.9, "V–O": 1.9, "Sb–O": 2.1}, "neighbours": {"Cr": "6 O (3 at 1.90, 1 at 2.05 and 2 at 2.06 Å) [CrO₆ octahedron, angles 75 to 99°]", "V1, V2 and V3": "6 O at 1.90 to 2.11 Å [VO₆ octahedron, uneven bonds, angles 75 to 100°]", "Sb1 and Sb2": "6 O (3 at 2.10 to 2.12 and 3 at 2.67 to 2.76 Å) [distorted SbO₃ trigonal pyramid]", "P1, P2, P3, P4, P5 and P6": "4 O at 1.50 to 1.60 Å", "O1, O4, O8, O9, O12, O13, O16, O17 and O21": "1 P at 1.50 to 1.52 Å and 1 V at 1.90 to 2.00 Å (P–O–V 148 to 155°)", "O2, O6, O11, O14, O18 and O23": "1 P at 1.52 to 1.53 Å, 1 V at 2.01 to 2.05 Å (P–O–V 141 to 142°) and 1 Sb at 2.67 to 2.76 Å", "O3, O7 and O22": "1 P at 1.60 Å, 1 Cr at 2.05 to 2.06 Å and 1 Sb at 2.10 to 2.12 Å", "O5, O20 and O24": "1 P at 1.52 Å and 1 Cr at 1.90 Å (P–O–Cr 147 to 149°)", "O10, O15 and O19": "1 P at 1.60 Å, 1 V at 2.08 to 2.11 Å and 1 Sb at 2.10 to 2.12 Å"}, "shortest_distances_of_other_pairs_Å": {"Cr–Sb": 2.98, "V–Sb": 3.01}, "lowest_mixture_of_other_formulas": [{"formula": "VPO4", "space_group": "Cmcm", "share_of_atoms": 0.5, "formation_energy_eV_per_atom": -2.574, "structure_is_from": "the Materials Project"}, {"formula": "SbPO4", "space_group": "P2_1/m", "share_of_atoms": 0.333, "formation_energy_eV_per_atom": -2.124, "structure_is_from": "the Materials Project"}, {"formula": "CrPO4", "space_group": "Imma", "share_of_atoms": 0.167, "formation_energy_eV_per_atom": -2.47, "structure_is_from": "the Materials Project"}], "energy_above_that_mixture_meV_per_atom": 54}, "structure": {"cell": {"a": 8.549, "b": 8.563, "c": 8.835, "alpha": 61.43, "beta": 89.93, "gamma": 60.08}, "sites": [["Cr", "1a", 0, 0, 0], ["V", "1a", 0.2933, 0.4115, 0.8842], ["V", "1a", 0.5025, 0.9981, 0.4993], ["V", "1a", 0.7955, 0.4113, 0.3851], ["Sb", "1a", 0.1326, 0.7327, 0.4047], ["Sb", "1a", 0.6333, 0.7327, 0.9071], ["P", "1a", 0.1127, 0.4894, 0.2011], ["P", "1a", 0.188, 0.913, 0.7019], ["P", "1a", 0.3987, 0.9113, 0.1996], ["P", "1a", 0.6154, 0.1976, 0.7032], ["P", "1a", 0.6896, 0.199, 0.2015], ["P", "1a", 0.9002, 0.4839, 0.7054], ["O", "1a", 0.0388, 0.1194, 0.5292], ["O", "1a", 0.0689, 0.5017, 0.7101], ["O", "1a", 0.0948, 0.6874, 0.1962], ["O", "1a", 0.1404, 0.511, 0.0248], ["O", "1a", 0.1673, 0.9047, 0.8761], ["O", "1a", 0.2127, 0.7222, 0.7055], ["O", "1a", 0.2159, 0.9023, 0.1987], ["O", "1a", 0.2767, 0.2942, 0.3706], ["O", "1a", 0.3515, 0.1132, 0.0276], ["O", "1a", 0.3866, 0.8883, 0.6998], ["O", "1a", 0.4301, 0.3596, 0.7103], ["O", "1a", 0.4384, 0.8987, 0.3744], ["O", "1a", 0.5334, 0.3225, 0.0298], ["O", "1a", 0.5568, 0.714, 0.2065], ["O", "1a", 0.5853, 0.0294, 0.6996], ["O", "1a", 0.6477, 0.3157, 0.5282], ["O", "1a", 0.6676, 0.0591, 0.377], ["O", "1a", 0.7262, 0.3523, 0.2088], ["O", "1a", 0.73, 0.6827, 0.7055], ["O", "1a", 0.7813, 0.053, 0.875], ["O", "1a", 0.841, 0.5121, 0.5284], ["O", "1a", 0.881, 0.0222, 0.1969], ["O", "1a", 0.9223, 0.518, 0.209], ["O", "1a", 0.9282, 0.2896, 0.8758]], "relaxed_in": "r²SCAN+U (U = 1 eV on Cr and 1 eV on V)", "before_relaxation": {"source": "a calculated one from the Materials Project", "space_group": "R3", "cell": {"a": 8.711, "c": 21.913}, "sites": [["Cr", "3a", 0, 0, 0], ["V", "3a", 0, 0, 0.2079], ["V", "3a", 0, 0, 0.5012], ["V", "3a", 0, 0, 0.7078], ["Sb", "3a", 0, 0, 0.3558], ["Sb", "3a", 0, 0, 0.8537], ["P", "9b", 0.0008, 0.71, 0.6046], ["P", "9b", 0.0459, 0.3792, 0.7705], ["O", "9b", 0.0082, 0.1989, 0.0451], ["O", "9b", 0.0089, 0.807, 0.5456], ["O", "9b", 0.0185, 0.8331, 0.2725], ["O", "9b", 0.0211, 0.1872, 0.7725], ["O", "9b", 0.1401, 0.6737, 0.3297], ["O", "9b", 0.1414, 0.4678, 0.8293], ["O", "9b", 0.1683, 0.4804, 0.1022], ["O", "9b", 0.1699, 0.6876, 0.6028]]}}, "notes_on_the_results": {"notes": ["DFT reaches this structure both by itself and after a learned potential has taken the relaxation's first steps. No distortion of lower symmetry was looked for, except any that an order of spins or orbitals brings, so the crystal may be unstable against one.", "The crystal's relaxation began in space group R3 with 36 atoms in the primitive cell, and didn't keep that symmetry.", "Through its 6 O, Cr shares a face with 1 Sb, and corners with 6 P. Through its 6 O, each V shares a face with 1 Sb, and corners with 6 P. Through its 6 O, Sb1 shares faces with 1 Cr and 1 V, and corners with 6 P. Through its 6 O, Sb2 shares faces with 2 V, and corners with 6 P. Through its 4 O, each P shares corners with 1 Cr, 3 V and 2 Sb.", "No other structure of this formula was found to lie lower.", "The magnetic order is undecided, since the lowest states are too close to rank with confidence.", "Occupations of the d shells' natural orbitals, out of 1 for each spin, with U = 1 eV on Cr and 1 eV on V: Cr, majority 0.98, 0.97 × 2, 0.27 × 2 and minority 0.22 × 2, 0.10, 0.09, 0.08; V3, majority 0.99, 0.98, 0.22, 0.20, 0.13 and minority 0.19, 0.18, 0.09, 0.07, 0.06; V2, majority 0.99, 0.98, 0.23, 0.20, 0.14 and minority 0.20, 0.18, 0.10, 0.08, 0.07; V1, majority 0.99, 0.98, 0.22, 0.20, 0.13 and minority 0.19, 0.18, 0.09, 0.07, 0.06.", "The electrons with a U may settle in several states, and this is the lowest that a search found in this cell. The orbitals with a U have less symmetry than the starting structure, and the atoms were free to follow.", "The band gap is indirect, from the zone-boundary point k = (0.5, 0.5, 0.5) to Γ. Both edges of the gap belong to the minority spin. The least direct gap within one spin lies at the zone-boundary point k = (0.5, 0, 0). Here k is in the reciprocal axes of the conventional cell."]}, "run_times": {"relaxation_and_ground_state": ["The learned potential PET-OMat, first guess at the structure, which DFT may not use (36 atoms): 11 s on 4 vCPUs (AMD EPYC).", "r²SCAN+U single point, 2 runs (36 atoms, 3×3×3 k-mesh, spin-polarised): 49 to 67 s each on 16 vCPUs (AMD EPYC).", "r²SCAN+U search for the lowest filling of the orbitals, 5 runs (36 atoms, spin-polarised, light settings): from 77 s (8 k-points) to 26 min (9 k-points) on 4 vCPUs (AMD EPYC), summing to 83 min.", "r²SCAN+U single point, 50 runs: from 17 s (36 atoms, 3×3×3 k-mesh, light settings) to 3.7 min (72 atoms, 72 k-points, spin-polarised) on 16 vCPUs, summing to 37 min.", "r²SCAN+U relaxation, 8 runs (36 atoms, spin-polarised): from 62 s (16 k-points, 8 steps) to 6.2 min (144 k-points, 5 steps) on 16 vCPUs (AMD EPYC), summing to 25 min.", "r²SCAN+U single point with band energies, 4 runs (36 atoms, spin-polarised): from 42 s (3×3×3 k-mesh, bands at 19 k-points) to 3.7 min (144 k-points, bands at 30 k-points) on 16 vCPUs (AMD EPYC), summing to 10 min.", "r²SCAN+U+SOC single point with band energies (36 atoms, 3×3×3 k-mesh, bands at 19 k-points): 1.7 min on 16 vCPUs (AMD EPYC).", "Together these used 26 vCPU-hours."]}}